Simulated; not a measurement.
{"formula": "DyZn2", "space_group": "Imma", "property": "Bader charges", "method": {"name": "r²SCAN, with Bader's analysis of the density", "program": "our DFT code", "known_error": "In our tests on ten compounds of lanthanides with 4f in the core, our DFT code's charge on the lanthanide was 0.03 to 0.08 e higher than VASP's, and no other element's differed by more."}, "notes": ["A Bader charge is not an oxidation state: in a salt it's usually smaller, and in an alloy it also counts how the atoms share the space.", "Our own script averages the atoms' charges, and gives any maximum of the density on a bond between two like atoms of a non-metal or metalloid to those atoms.", "Electrons between the atoms, as in an electride, count as an atom's unless the density has a maximum there.", "The remaining notes are on the crystal's structure and ground state.", "Dy is calculated as trivalent, with its 4f electrons held in the core, so their moment and levels are left out. Its PAW file is pslibrary's, regenerated with an added f projector that was set by agreement with VASP."], "caution": "The crystal's structure or ground state is in some doubt; see the notes after the results.", "values": {"mean_charges_e": {"Dy": 1.5, "Zn": -0.75}, "mean_basin_volumes_Å3": {"Dy": 17.9, "Zn": 20.3}}, "structure": {"cell": {"a": 4.422, "b": 7.06, "c": 7.497}, "sites": [["Dy", "4e", 0, 0.25, 0.0284], ["Zn", "8h", 0, 0.0433, 0.6659]], "relaxed_in": "r²SCAN", "starting_structure": "a calculated one from the Materials Project"}, "ground_state": {"method": "r²SCAN", "program": "our DFT code", "energy_above_hull_meV_per_atom": 0, "magnetic_order_without_4f_moments": "none"}, "notes_on_the_results": {"notes": ["The remaining notes are on the crystal's structure and ground state.", "Learned potentials relaxed some other structures of this formula and put them higher, and DFT didn't calculate them, so one may still be lower."]}, "run_times": {"this_property": ["Our DFT code, r²SCAN single point with Bader charges (6 atoms, 768 k-points): 23 s on 4 vCPUs (AMD EPYC)."]}}